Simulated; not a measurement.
{"formula": "Zn2TiO4", "space_group": "Imma", "property": "surface energy and band edges", "of": {"face": "(1 0 1)", "termination": "half a plane of Zn, with Zn at 0.67 Å and 4 O at 1.34 Å beneath it as cut"}, "method": {"name": "r²SCAN on a slab, with HSE06 for the band edges that are marked so", "program": "dft", "known_error": "In our tests on ten faces, ionisation energies were on average 0.4 eV off in HSE06 and 0.8 in r²SCAN, and up to 1.1 and 1.7 too low (MgO), and seven faces' affinities 0.3 and 0.4 eV off on average, and up to 0.9 and 1.2; the surface energy is untested."}, "notes": ["The cut leaves half of one plane on each side, and a face that ends in a whole plane can have very different values.", "The cut breaks 16.1 Zn–O (2.00 to 2.18 Å) bonds per nm², for the two new faces together.", "The slab is bare and stoichiometric. A learned potential (PET-OMat) chose its cut and starting positions, from which r²SCAN relaxed it, with its middle held. A reconstruction may have been missed.", "The remaining notes are on the crystal's structure and ground state.", "The gap in r²SCAN is typically 20 to 30% too narrow, by our tests."], "caution": "The crystal's structure or ground state is in some doubt; see the notes after the results.", "values": {"surface_energy_J_per_m2": 1.1, "ionisation_energy_eV": 4.81, "electron_affinity_eV": 2.96, "ionisation_energy_hse06_eV": 5.49, "electron_affinity_hse06_eV": 2.33, "gap_at_face_eV": 1.86, "tensile_surface_stress_averaged_over_directions_N_per_m": -1.6, "outer_atoms_move_out_from_slab_middle_A": {"Zn": -0.21}}, "structure": {"cell": {"a": 5.883, "b": 5.96, "c": 8.612}, "sites": [["Zn", "4c", 0.25, 0.25, 0.25], ["Zn", "4e", 0, 0.25, 0.6388], ["Ti", "4a", 0, 0, 0], ["O", "8h", 0, 0.0131, 0.2255], ["O", "8i", 0.2246, 0.25, 0.997]], "relaxed_in": "r²SCAN", "starting_structure": "a calculated one from the Materials Project", "slab": {"atoms": 140, "thickness_A": 24.3, "surface_cell": {"a": 6.01, "b": 10.35, "gamma": 90.5}}}, "ground_state": {"method": "r²SCAN", "program": "dft", "energy_above_hull_meV_per_atom": 31, "magnetic_order": "none"}, "notes_on_the_results": {"notes": ["The remaining notes are on the crystal's structure and ground state.", "Another structure of this formula, a measured one (COD 1544334) in space group P4_322, lies 19 meV per atom below the crystal."]}, "run_times": {"this_property": ["The learned potential PET-OMat, first guess at the structure, which DFT may not use (14 atoms): 8 s on 4 vCPUs (AMD EPYC).", "The learned potential PET-OMat, screening and relaxations of candidate slabs, 3 runs (at most 128 atoms): from 3.2 min (1 face) to 12 min (12 faces) on 16 vCPUs (AMD EPYC), summing to 20 min.", "r²SCAN relaxation in a fixed cell, 6 runs (cell with vacuum): from 23 s (42 atoms, 9 k-points, 6 steps) to 94 s (140 atoms, 4 k-points, 8 steps) on 16 vCPUs (AMD EPYC), summing to 5.2 min.", "r²SCAN single point, 12 runs: from 13 s (42 atoms, 9 k-points, cell with vacuum) to 1.8 min (70 atoms, 100 k-points, cell with vacuum) on 16 vCPUs (AMD EPYC), summing to 8.1 min.", "r²SCAN single point, 3 runs: from 12 s (14 atoms, 96 k-points) to 17 s (28 atoms, 40 k-points) on 4 vCPUs (AMD EPYC), summing to 42 s.", "r²SCAN single point with band energies, 3 runs (cell with vacuum): from 88 s (70 atoms, 16 k-points, bands at 38 k-points) to 3.1 min (140 atoms, 9 k-points, bands at 16 k-points) on 16 vCPUs (AMD EPYC), summing to 6.7 min.", "r²SCAN single point with band energies, 2 runs (14 atoms, bands at 1 k-point): 6 s (48 k-points) and 7 s (4×4×4 k-mesh) on 4 vCPUs (AMD EPYC).", "HSE06 single point (14 atoms, 4×4×4 k-mesh): 14 s on 16 vCPUs (AMD EPYC).", "HSE06 single point, 3 runs (cell with vacuum): from 59 s (42 atoms, 9 k-points) to 2.0 min (84 atoms, 4 k-points) on 16 vCPUs (AMD EPYC), summing to 4.8 min.", "Together these used 12 vCPU-hours.", "These runs were for 3 cuts of its faces together."]}}